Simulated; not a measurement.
{"formula": "PtGeSeS2", "space_group": "C2/m", "property": "infrared spectrum", "method": {"name": "r²SCAN+rVV10, from the harmonic vibrations at Γ and the Born charges, with the response to a field in r²SCAN", "program": "dft", "known_error": "In our tests of r²SCAN on 200 measured infrared and Raman lines of 41 crystals, half of the frequencies were within 1.6% and nine in ten within 7%, soft ones worst, but no intensity was compared with a measurement."}, "notes": ["By symmetry, the optical modes are 10Ag + 5Bg, seen in Raman spectra alone; and 4Au + 8Bu, seen in infrared spectra alone.", "Only a few kinds of bond are examined in naming a mode's motion, so it may also stretch others.", "The lines are at their harmonic, transverse frequencies. Stability away from Γ wasn't calculated. Intensities are areas, averaged over directions and for a mole of the formula as it's written. A relative one has the largest as 100, and is null where symmetry forbids the line. Brackets give the direction of the field that is absorbed. Only the main shares of the kinetic energy are given.", "The values leave out spin–orbit coupling.", "The remaining notes are on the crystal's structure and ground state.", "The gap in r²SCAN+rVV10 is typically 20 to 30% too narrow, by our tests."], "caution": "Some of these results are doubtful; see the notes after them.", "values": {"infrared_active_lines": 12, "strongest_line_cm-1": 353, "its_intensity_km_per_mol": 215, "total_intensity_km_per_mol": 647, "highest_polar_longitudinal_frequency_cm-1": 415, "lines": [{"frequency_cm-1": 39, "symmetry": "Ag", "relative_intensity": null, "raman_active": true, "kinetic_energy": "Pt 41%, Se 23%, Ge 18%"}, {"frequency_cm-1": 42, "symmetry": "Ag", "relative_intensity": null, "raman_active": true, "kinetic_energy": "Se 42%, Ge 24%, Pt 18%"}, {"frequency_cm-1": 45, "symmetry": "Bg", "relative_intensity": null, "raman_active": true, "kinetic_energy": "Pt 68%, Se 22%"}, {"frequency_cm-1": 55, "symmetry": "Ag", "relative_intensity": null, "raman_active": true, "kinetic_energy": "Pt 78%"}, {"frequency_cm-1": 87, "symmetry": "Bg", "relative_intensity": null, "raman_active": true, "kinetic_energy": "Ge 72%, S 26%"}, {"frequency_cm-1": 90, "symmetry": "Au (∥ b)", "relative_intensity": 0, "raman_active": false, "kinetic_energy": "Ge 54%, S 21%, Pt 21%"}, {"frequency_cm-1": 102, "symmetry": "Bu (⊥ b)", "relative_intensity": 0, "raman_active": false, "kinetic_energy": "S 40%, Pt 38%, Ge 16%"}, {"frequency_cm-1": 121, "symmetry": "Bu (⊥ b)", "relative_intensity": 2, "raman_active": false, "kinetic_energy": "S 38%, Ge 30%, Se 16%"}, {"frequency_cm-1": 129, "symmetry": "Ag", "relative_intensity": null, "raman_active": true, "kinetic_energy": "Ge 47%, S 34%, Pt 16%"}, {"frequency_cm-1": 136, "symmetry": "Bu (⊥ b)", "relative_intensity": 9, "raman_active": false, "kinetic_energy": "S 45%, Ge 27%, Pt 16%"}, {"frequency_cm-1": 143, "symmetry": "Ag", "relative_intensity": null, "raman_active": true, "kinetic_energy": "S 83%"}, {"frequency_cm-1": 217, "symmetry": "Bu (⊥ b)", "relative_intensity": 1, "raman_active": false, "kinetic_energy": "Se 61%, Pt 25%"}, {"frequency_cm-1": 219, "symmetry": "Au (∥ b)", "relative_intensity": 4, "raman_active": false, "kinetic_energy": "Se 76%, Pt 18%"}, {"frequency_cm-1": 220, "symmetry": "Bg", "relative_intensity": null, "raman_active": true, "kinetic_energy": "Se 76%, Pt 19%"}, {"frequency_cm-1": 220, "symmetry": "Ag", "relative_intensity": null, "raman_active": true, "kinetic_energy": "Se 65%, Pt 28%"}, {"frequency_cm-1": 237, "symmetry": "Bu (⊥ b)", "relative_intensity": 1, "raman_active": false, "kinetic_energy": "Se 57%, S 30%"}, {"frequency_cm-1": 256, "symmetry": "Ag", "relative_intensity": null, "raman_active": true, "kinetic_energy": "Se 56%, Ge 27%"}, {"frequency_cm-1": 297, "symmetry": "Ag", "relative_intensity": null, "raman_active": true, "kinetic_energy": "S 73%, Ge 16%"}, {"frequency_cm-1": 305, "symmetry": "Bu (⊥ b)", "relative_intensity": 12, "raman_active": false, "kinetic_energy": "S 68%, Ge 19%"}, {"frequency_cm-1": 329, "symmetry": "Au (∥ b)", "relative_intensity": 94, "raman_active": false, "kinetic_energy": "S 80%", "motion": "stretches Pt–S"}, {"frequency_cm-1": 330, "symmetry": "Bg", "relative_intensity": null, "raman_active": true, "kinetic_energy": "S 82%", "motion": "stretches Pt–S"}, {"frequency_cm-1": 353, "symmetry": "Au (∥ b)", "relative_intensity": 100, "raman_active": false, "kinetic_energy": "S 77%, Ge 19%", "motion": "stretches Ge–S"}, {"frequency_cm-1": 354, "symmetry": "Bg", "relative_intensity": null, "raman_active": true, "kinetic_energy": "S 78%, Ge 21%", "motion": "stretches Ge–S"}, {"frequency_cm-1": 383, "symmetry": "Ag", "relative_intensity": null, "raman_active": true, "kinetic_energy": "S 83%, Ge 16%", "motion": "stretches Ge–S"}, {"frequency_cm-1": 388, "symmetry": "Bu (⊥ b)", "relative_intensity": 44, "raman_active": false, "kinetic_energy": "S 67%, Ge 31%", "motion": "stretches Ge–S"}, {"frequency_cm-1": 407, "symmetry": "Bu (⊥ b)", "relative_intensity": 35, "raman_active": false, "kinetic_energy": "S 71%, Ge 26%", "motion": "stretches Ge–S"}, {"frequency_cm-1": 412, "symmetry": "Ag", "relative_intensity": null, "raman_active": true, "kinetic_energy": "S 66%, Ge 33%", "motion": "stretches Ge–S"}]}, "structure": {"cell": {"a": 14.471, "b": 3.525, "c": 9.417, "beta": 109.75}, "sites": [["Pt", "4i", 0.1224, 0, 0.4894], ["Ge", "4i", 0.4201, 0, 0.1913], ["Se", "4i", 0.4051, 0, 0.6986], ["S", "4i", 0.1271, 0, 0.9644], ["S", "4i", 0.3278, 0, 0.3407]], "relaxed_in": "r²SCAN+rVV10", "starting_structure": "a calculated one from the Open Quantum Materials Database"}, "ground_state": {"method": "r²SCAN+rVV10", "program": "dft", "energy_above_hull_meV_per_atom": 78, "magnetic_order": "none"}, "notes_on_the_results": {"notes": ["The second strongest line, at 329 cm⁻¹, is 94% as strong as the strongest, so a small error could make them change places.", "The Born charges, as means over directions and each element's atoms, are 0.28 for Pt, 2.45 for Ge, −0.40 for Se and −1.17 for S. A line's dipole needn't follow from the mean Born charges, since their principal values run from −0.46 to 1.28 for Pt, from 1.85 to 3.10 for Ge and from −2.93 to −0.43 for S."]}, "run_times": {"this_property": ["r²SCAN+rVV10 finite-difference Γ-point phonons with their ground state (10 atoms, 108 k-points): 53 s on 16 vCPUs (AMD EPYC).", "r²SCAN DFPT permittivity and Born charges with their ground state (10 atoms, 108 k-points, further k-points of its own for the field's response): 38 s on 16 vCPUs (AMD EPYC).", "Together these used 24 vCPU-minutes."]}}